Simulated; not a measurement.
{"formula": "Sb5Se", "space_group": "Imm2", "property": "orbital make-up of the electronic states", "method": {"name": "r²SCAN+rVV10, with Löwdin's projections of the states", "program": "our DFT code", "known_error": "In our tests on 61 crystals, our DFT code and VASP agreed within 0.05 eV on a centre and 1 point on a share nine times in ten, but another choice of orbitals often changes a share by 10 to 60% of itself, and typically moves a centre by 0.1 eV, or by 0.3 for an early metal's d and 0.7 for a metal's p."}, "notes": ["Our DFT code projects the states on free atoms' orbitals, made orthogonal by Löwdin's method, and our own script averages over energy, so counts and shares are approximate.", "A shell's centre is the mean energy of the middle 80% of its filled states, over all its element's atoms, and its marks are the means around their 10% and 90% points. Its count includes its share of the bonds, so a formally empty shell has one too.", "Energies are from the Fermi level, and states are counted down to −17 eV. A shell may have gaps between its marks, so its centre is a mean and needn't be a level. Weight in a distant band can pull a mark far out, and the centre too.", "Densities of states are of both spins, and are converged to about 5%, except beside narrow peaks and in dips. Those at the Fermi level are averaged over about 0.1 eV, so beside a steep edge they take in its tail.", "The rest of the states lies in shells that aren't named, such as most elements' outer s, or in no orbital, as between the atoms.", "These states are calculated without spin–orbit coupling, which would split Sb 5p and Se 4p."], "values": {"filled_shells": {"Sb 5s": {"electrons_per_atom": 1.8, "centre_eV": -9.44, "lower_mark_eV": -12.1, "upper_mark_eV": -4.0}, "Sb 5p": {"electrons_per_atom": 3.1, "centre_eV": -3.56, "lower_mark_eV": null, "upper_mark_eV": -1.0}, "Se 4p": {"electrons_per_atom": 4.4, "centre_eV": -3.7, "lower_mark_eV": -6.8, "upper_mark_eV": -1.6}}, "states_at_the_fermi_level_per_eV_per_atom": 0.5, "mean_states_per_eV_per_atom_in_ranges_from_the_fermi_level": {"−1.5 to 0 eV": 0.38, "−0.3 to 0 eV": 0.44, "0 to 0.3 eV": 0.53, "0 to 1.5 eV": 0.54}, "shares_at_the_fermi_level_percent": {"Sb 5p": 77, "Se 4p": 10, "Sb 5s": 9, "the rest": 5}, "states_at_the_fermi_level_per_eV_per_atom_of_its_element": {"Sb 5s": 0.051, "Sb 5p": 0.46, "Se 4p": 0.29}}, "structure": {"cell": {"a": 4.281, "b": 13.289, "c": 6.116}, "sites": [["Sb", "2a", 0, 0, 0], ["Sb", "4d", 0, 0.3287, 0.018], ["Sb", "4d", 0, 0.3294, 0.5431], ["Se", "2a", 0, 0, 0.5748]], "relaxed_in": "r²SCAN+rVV10", "starting_structure": "a calculated one from the Alexandria database"}, "ground_state": {"method": "r²SCAN+rVV10", "program": "our DFT code", "energy_above_hull_meV_per_atom": 96, "magnetic_order": "none"}, "notes_on_the_results": {"notes": ["Part of Sb 5p lies far down, among the s bands, which pull its lower mark down to −8.6 eV, so that isn't given as a value.", "Within 1.5 eV of the Fermi level the density of states, per eV and atom and averaged over about 0.1 eV, is highest (0.61) at the upper end of that range. Within 1.5 eV of the Fermi level it is lowest (0.078) at −0.60 eV.", "The remaining notes are on the crystal's structure and ground state.", "The crystal's relaxation began in space group Cm with 6 atoms in the primitive cell, and ended within 0.03 Å of the higher symmetry of space group Imm2."]}, "run_times": {"this_property": ["Our DFT code, r²SCAN+rVV10 single point with density of states (6 atoms, 567 k-points, 3,072-point k-mesh for the density of states): 1.9 min on 16 vCPUs (AMD EPYC)."]}}